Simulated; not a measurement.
{"film": "amorphous Ga–Zn oxide (Ga:Zn = 1:5)", "defect": "two H in an oxygen vacancy", "method": "Plane-wave PAW DFT in VASP 6.6.1, with the potentials In_d, Ga_d_GW, Zn, O and H, at 450 eV, in a periodic amorphous cell of about 72 metal atoms, made self-consistent at the one k-point (¼, ¼, ¼). Each run begins with a rough one in PBEsol, which in a charged cell gives a BRMIX warning, as it starts from neutral atoms. Every run is a single point at a structure that r²SCAN relaxed in our DFT code, in a cell that a learned potential had quenched. A defect's structure is a minimum from a search about one site. It needn't be the lowest there, nor its charge the stable one. The cell has one defect for about 100 O, and a uniform background cancels any charge. Its O are matched to the perfect film's by the least movement, which also names any vacant site, and a distance from the defect is from the nearest of that site and its H. r²SCAN and LAK are meta-GGAs, and HSE06 is a screened hybrid. A shift is a core electron's binding energy, as XPS sees it, less its element's mean in the perfect cell. An initial-state shift has no hole, and is that of the depth of r²SCAN's 1s level, for the metals too. A shift with the hole comes from the cost in total energy of taking an electron from one atom's O 1s, In 3d, Ga 2p or Zn 2p shell and out of the cell, while the valence electrons relax, without spin, and the atoms and the other core electrons are held. That cost less the 1s level's depth is set against its mean over eight O, or two atoms of that metal, drawn at random from the perfect cell, and the difference is added to the initial-state shift. A defect's cell is aligned with the perfect one on the levels of the half of the atoms that lie furthest from the defect. The atoms described are any hydroxyl's O, the nearest metal to any H on metal and, where electrons are trapped, the nearby metal or pair of metals whose spheres gain most s electrons in r²SCAN. Beside an H, those must also match the metals that hold the electrons in our DFT code. If that leaves no O or no metal, the most changed one is added, which is that within 4 Å whose 1s level the defect moves most, up or down. In, Ga and Zn count as bonded to O within 2.65, 2.35 and 2.5 Å, and to H within 2.45, 2.2 and 2.25, and H to O within 1.3.", "film's_making": "The film is modelled by 7 cubic, periodic and stoichiometric cells of 150 atoms, with no surface and no hydrogen of their own. A learned potential cooled each from a melt, at 30 K/ps from 1,900 to 700 K, at no pressure. Most compositions were cooled more slowly, but those like this one then tend to crystallise. 1 more of this film's cells was dropped for beginning to crystallise. r²SCAN relaxed the cells to zero pressure, though a cube keeps a shear stress of about 1 GPa, and aged them: it put a vacancy (neutral, and +2) or a proton at each O, or a hydride beside each metal atom, relaxed, undid that and relaxed again, and kept any form that was over 0.04 eV lower with no O–O or metal–metal bond. A wider search can still find lower ones. A sputtered or ALD film isn't made so, and its structure may differ.", "known_errors": "An initial-state shift can have the wrong sign beside a defect: in our first 450 or so defects, r²SCAN's hole added 0.4 to 1.0 eV at a hydroxyl, and took 0.3 to 1.0 eV from a metal with trapped electrons, 0.2 ± 0.1 from a hydride's metal and 0.1 ± 0.2 from an O beside a vacancy. Beside a charged defect that was alone, with no free carriers, the shifts would be roughly 0.2 eV higher for each positive charge and lower for each negative one, which can be 100% of them, and that isn't added. The few drawn atoms leave the zero of the shifts with a hole unsure by about 0.04 eV, or 8% of a shift of 0.5 eV. In five defects' cells, a cutoff of 600 eV or four k-points moved r²SCAN's shifts by at most 0.01 eV, or 2% of their mean size. Between gases, such shifts were within about 5% of those of PySCF with all electrons, though each metal had only two or three gases. No larger cell was tried, and no second code has repeated a film.", "lab_check": "Against hydroxyls' measured O 1s shifts in eight crystalline hydroxides and oxyhydroxides, r²SCAN's were 14% (0.16 eV) off on average, mostly too small, which passes our bar of 25%. LAK's and HSE06's were 12% off. In amorphous InGaZnO₄, ZnGa₂O₄ and ZnAl₂O₄, seven separations of O 1s from a metal's line, less the same in that metal's own oxide, were 92% (0.23 eV) off in r²SCAN, which misses that bar, though the sources themselves scatter by 0.1 to 0.3 eV. The shifts of metal–metal bonds in GaSe and InSe had the right sign and were 33% too small, but are too few for a test. No shift at a vacancy or a hydride was checked.", "series": "XPS shifts: pairs of H in oxygen vacancies in amorphous Ga–Zn oxide (Ga:Zn = 1:5)", "cell": {"name": "cell 4, site 130", "atoms_with_no_defect": "Ga12 Zn60 O78", "side_Å": 12.46, "film's_density_g/cm³": 5.27}, "charge": "+2", "hydrogen_is": "one H on metal and a hydroxyl", "metals_about_the_vacant_site_in_the_perfect_film": "GaZn3", "atoms_within_4_Å_of_the_defect_or_described_below,_by_their_numbers_in_this_cell,_xyz_in_Å": "the vacant site: 0.72 0.10 0.33; H 149: 0.00 0.00 0.00; H 150: 0.73 1.58 2.34; O 82: 0.17 2.35 2.51; Ga 6: -0.27 -1.23 1.01; Zn 18: 1.08 -0.31 -1.49; O 81: 1.31 -1.53 1.89; Zn 70: 0.22 3.27 0.61; Zn 41: 1.29 3.70 3.52; Zn 52: 3.05 -0.77 0.79; O 106: 2.99 0.35 -0.86; Zn 66: -1.44 1.76 3.73; O 131: 0.38 -1.95 -1.98; O 134: -1.48 2.50 0.18; O 114: -1.52 -0.99 2.36; O 119: -1.17 -2.73 0.46; O 109: 2.04 3.10 0.08; O 100: 1.14 1.35 -2.46; Zn 65: 1.06 1.02 5.37; O 80: -0.73 0.38 4.88; O 74: 3.40 -0.12 2.56; Ga 8: 2.46 2.16 -1.41; O 101: 1.44 2.88 5.19; Ga 11: 2.27 -1.28 3.55; Zn 17: -3.02 -0.02 1.76; O 87: 2.88 -2.66 -0.07; O 128: 2.49 4.81 2.59; O 136: -3.08 1.61 2.72; O 89: 2.42 -0.37 5.24; Zn 36: -2.78 3.16 1.45; O 133: -1.80 3.25 4.92", "atoms": [{"line": "O 1s of atom 82", "is": "a hydroxyl's O", "neighbours_(and_how_many_O_each_metal_has)": "Zn at 2.02 Å (4 O), Zn at 2.10 Å (4 O), Zn at 2.10 Å (4 O); H at 0.968 Å", "from_the_defect_Å": 0.97, "in_the_perfect_film": "Zn at 1.95 Å (4 O), Zn at 1.96 Å (4 O), Zn at 2.01 Å (4 O), Zn at 2.08 Å (4 O)", "moved_from_there_Å": 0.49, "initial-state_shift_in_r²SCAN_eV": 1.29, "of_which_the_change_from_the_perfect_film_eV": 1.36, "shift_with_the_hole_eV": {"r²SCAN": 2.13, "LAK": 2.27, "HSE06": 2.19}}, {"line": "Ga 2p of atom 6", "is": "the nearest metal to an H on metal", "neighbours": "O at 1.83, 1.83 and 1.85 Å; H at 1.61 Å; nearest metal Zn at 2.89 Å", "from_the_defect_Å": 1.61, "in_the_perfect_film": "O at 1.83, 1.84, 1.85 and 1.86 Å; nearest metal Zn at 2.84 Å", "moved_from_there_Å": 0.24, "initial-state_shift_in_r²SCAN_eV": 0.53, "of_which_the_change_from_the_perfect_film_eV": 0.29, "shift_with_the_hole_eV": {"r²SCAN": 0.4, "LAK": 0.39, "HSE06": 0.41}}], "other_atoms_within_4_Å": {"columns": "the atom (and its neighbours), its distance from the defect in Å, its initial-state shift in r²SCAN, and the change in that from the perfect film, in eV", "rows": ["Zn 18 (3 O and 1 H, was 4 O) 1.86 1.02 0.61", "O 81 (Ga2Zn2, was Ga2Zn) 2.33 0.20 0.29", "Zn 70 (4 O) 2.46 0.43 0.66", "Zn 41 (4 O) 2.48 -0.22 0.14", "Zn 52 (4 O) 2.52 0.54 0.27", "O 106 (GaZn3) 2.58 0.87 0.69", "Zn 66 (4 O) 2.58 -0.02 0.26", "O 131 (Zn3) 2.81 -0.13 0.06", "O 134 (GaZn2) 2.91 0.24 0.17", "O 114 (GaZn3) 2.97 0.34 0.04", "O 119 (Ga2Zn) 3.00 0.10 0.00", "O 109 (GaZn2) 3.02 0.15 0.32", "O 100 (Ga2Zn) 3.03 0.42 0.29", "Zn 65 (4 O) 3.10 0.47 0.14", "O 80 (Zn4) 3.16 0.16 0.28", "O 74 (GaZn2) 3.17 -0.31 -0.23", "Ga 8 (4 O) 3.20 0.33 0.39", "O 101 (Zn4) 3.21 0.02 0.18", "Ga 11 (5 O, was 4 O) 3.47 0.24 0.15", "Zn 17 (3 O) 3.50 0.73 0.09", "O 87 (Zn4) 3.53 0.27 -0.12", "O 128 (Zn4) 3.69 -0.39 0.10", "O 136 (Zn4) 3.83 0.32 0.07", "O 89 (Ga2Zn2) 3.88 0.66 -0.26", "Zn 36 (4 O) 3.96 0.08 -0.04", "O 133 (Zn4) 3.98 -0.16 0.10"]}, "initial-state_shifts_in_r²SCAN_of_the_cell's_76_O_other_than_a_hydroxyl's": {"mean_change_from_the_perfect_film_of_the_16_within_4_Å_eV": 0.12, "greatest_eV": {"here": 0.87, "at_the_same_sites_in_the_perfect_film": 0.91}, "number_over_+0.8_eV": {"here": 2, "at_the_same_sites_in_the_perfect_film": 1}}, "rough_addition_to_the_shifts_beside_the_defect_if_it_were_alone,_with_no_background_or_free_carriers,_as_a_point_charge_in_the_film's_calculated_static_permittivity_eV": 0.49, "mean_seconds_for_one_hole_on_16_vCPUs,_with_the_last_two_starting_from_r²SCAN's_orbitals": {"the start in PBEsol": 194, "r²SCAN": 216, "LAK": 274, "HSE06": 2290}, "run_times": ["r²SCAN ground state, with core levels and field gradients, in VASP, 2 runs (150 to 151 atoms): 278 to 489 s each on 16 vCPUs (AMD EPYC).", "single points with a core hole in r²SCAN, then LAK, then HSE06, in VASP, 2 runs (151 atoms): 2,086 to 3,869 s each on 16 vCPUs (AMD EPYC).", "LAK ground state, with core levels and field gradients, in VASP (151 atoms): 427 s on 16 vCPUs (AMD EPYC).", "HSE06 ground state, with core levels and field gradients, in VASP (151 atoms): 2,658 s on 16 vCPUs (AMD EPYC)."]}